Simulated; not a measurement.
{"formula": "BaZn3ScGaO7", "space_group": "P6_3mc", "property": "spontaneous polarisation and its reversal", "method": {"name": "r²SCAN, by the Berry phase along a path from a relaxed non-polar structure, at 0 K", "program": "The DFT code, with our own scripts for that structure, the path, the branch and the barrier", "known_error": "The error of these figures isn't known, since our tests against measurement counted no such run."}, "notes": ["Of three far references that were found, DFT was given only the one that a learned potential, PET-OMat, chose after relaxing each itself. No value here is the potential's.", "References were sought only in the crystal's primitive cell. An antipolar order that needs a larger cell wasn't tried, and could lie far lower, even below the crystal.", "The search can miss a real ferroelectric, as in our tests it did NaNO₂, which reverses by turning its groups.", "The remaining notes are on the crystal's structure and ground state.", "The gap in r²SCAN is typically 20 to 30% too narrow, by our tests."], "caution": "Some of these results are doubtful; see the notes after them.", "values": {"spontaneous_polarisation_μC_per_cm2": null, "switching_barrier_upper_bound_meV_per_atom": null, "polar_well_depth_upper_bound_meV_per_atom": null, "ideal_switching_field_upper_bound_MV_per_cm": null}, "structure": {"cell": {"a": 6.202, "c": 10.073}, "sites": [["Ba", "2b", "1/3", "2/3", 0], ["Zn", "6c", 0.1728, 0.8272, 0.3207], ["Sc", "2b", "1/3", "2/3", 0.6404], ["Ga", "2a", 0, 0, 0.0717], ["O", "2a", 0, 0, 0.2556], ["O", "6c", 0.1643, 0.8357, 0.5156], ["O", "6c", 0.4916, 0.5084, 0.757]], "relaxed_in": "r²SCAN", "starting_structure": "a calculated one from the Materials Project"}, "ground_state": {"method": "r²SCAN", "program": "dft", "energy_above_hull_meV_per_atom": 0, "magnetic_order": "none"}, "notes_on_the_results": {"notes": ["This run failed a check, so its figures are only in these notes, as calculated, and aren't given as values. The route that was found is so long and so high that it says little of the crystal's own polarisation.", "The polarisation came out as 88.9 μC/cm², along +c. The polarisation is the change from the reference, a non-polar structure halfway to the reversed crystal, on the one branch that the Berry phase follows over 10 points of a path from there to the crystal, which are interpolated and not relaxed. It is the charge that this route carries, and one that moves other atoms, or turns whole molecules, can give another size or the opposite sign.", "Relaxed with its symmetry held, the reference has space group P6_322, and came out 485 meV per atom above the crystal.", "With its own axes and origin, it has a = 6.475 Å and c = 9.264 Å, with Ba at 2c (1/3, 2/3, 0.25), Zn at 6g (0.7122, 0, 0), Sc at 2d (1/3, 2/3, 0.75), Ga at 2b (0, 0, 0.25), O at 2a (0, 0, 0), O at 6g (0.4347, 0, 0) and O at 6h (0.8411, 0.6822, 0.25).", "From the reference to the crystal, the crystal's sites move along the polarisation by Ba −0.11, Zn +0.61, Sc +1.31, Ga +0.62, O1 −0.05, O2 +0.05 and O3 −0.04 Å, measured from the mean of the O atoms.", "Barrier to reversal: 485 meV per atom, since the reference is the top of the path. Another route could be easier.", "Ideal switching field: 109 MV/cm, from the path's steepest slope of the energy against the polarisation, with the whole crystal turning over at once. Real crystals switch at far lower fields, by moving the walls between domains, if they don't break down first.", "The path has a gap at every point that was calculated, and the reference's is 2.35 eV.", "The search found only far references, which take a large shear, or a shift of over 1.2 Å for some atom or 0.56 Å as a root mean square. A real crystal may well not switch by so long a route.", "A path with a barrier of over 300 meV per atom doesn't show that a field could reverse the crystal."]}, "run_times": {"this_property": ["The learned potential PET-OMat, screening of polarisation-switching paths (26 atoms, 3 paths): 21 s on 4 vCPUs (Intel Xeon).", "r²SCAN relaxation, 2 runs (26 atoms, 48 k-points): 9 s (2 steps) and 13 s (8 steps) on 16 vCPUs (AMD EPYC).", "r²SCAN single point (26 atoms, 144 k-points): 34 s on 4 vCPUs (AMD EPYC).", "r²SCAN single point with band energies (26 atoms, 48 k-points, bands at 48 k-points): 15 s on 16 vCPUs (AMD EPYC).", "r²SCAN single point with band energies, 2 runs (26 atoms, 48 k-points): 15 s (bands at 10 k-points) and 29 s (bands at 18 k-points) on 4 vCPUs (AMD EPYC).", "r²SCAN single point with Berry-phase polarisation, 10 runs (26 atoms, 100 k-points): 21 to 27 s each on 4 vCPUs (AMD EPYC), summing to 4.0 min.", "Together these used 32 vCPU-minutes."]}}